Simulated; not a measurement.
{"formula": "Pb2LuAl3O8", "space_group": "Pn-3m", "property": "infrared spectrum", "method": {"name": "r²SCAN, from the harmonic vibrations at Γ and the Born charges", "program": "dft", "known_error": "In our tests of r²SCAN on 200 measured infrared and Raman lines of 41 crystals, half of the frequencies were within 1.6% and nine in ten within 7%, soft ones worst, but no intensity was compared with a measurement."}, "notes": ["Only a few kinds of bond are examined in naming a mode's motion, so it may also stretch others.", "The lines are at their harmonic, transverse frequencies, and a negative one is imaginary. Stability away from Γ wasn't calculated. Intensities are areas, averaged over directions and for a mole of the formula as it's written. A relative one has the largest as 100, and is null where symmetry forbids the line. Only the main shares of the kinetic energy are given.", "The values leave out spin–orbit coupling.", "The remaining notes are on the crystal's structure and ground state.", "The gap in r²SCAN is typically 20 to 30% too narrow, by our tests.", "With spin–orbit coupling a gap in r²SCAN is usually too narrow, so it needn't be nearer the real one than the gap without."], "caution": "The crystal's structure or ground state is in some doubt; see the notes after the results.", "structure": {"origin_choice": 2, "cell": {"a": 9.404}, "sites": [["Pb", "8e", 0.3845, 0.3845, 0.3845], ["Lu", "4b", 0, 0, 0], ["Al", "12f", 0.5, 0.25, 0.75], ["O", "8e", 0.1363, 0.1363, 0.1363], ["O", "24k", 0.0901, 0.0901, 0.7654]], "relaxed_in": "r²SCAN", "starting_structure": "a measured one from the Crystallography Open Database"}, "values": {"infrared_active_lines": 13, "strongest_line_cm-1": null, "as_calculated_for_the_unstable_structure": {"strongest_line_cm-1": 330, "its_intensity_km_per_mol": 4361, "total_intensity_km_per_mol": 9579, "highest_polar_longitudinal_frequency_cm-1": 966, "lines": [{"frequency_cm-1": -97, "symmetry": "A2u", "relative_intensity": null, "raman_active": false, "kinetic_energy": "O 97%"}, {"frequency_cm-1": -47, "symmetry": "T1u", "relative_intensity": 0, "raman_active": false, "kinetic_energy": "O 63%, Lu 29%"}, {"frequency_cm-1": 37, "symmetry": "T1g", "relative_intensity": null, "raman_active": false, "kinetic_energy": "O 78%, Al 22%"}, {"frequency_cm-1": 40, "symmetry": "T2g", "relative_intensity": null, "raman_active": true, "kinetic_energy": "Pb 64%, O 33%"}, {"frequency_cm-1": 40, "symmetry": "T2u", "relative_intensity": null, "raman_active": false, "kinetic_energy": "Pb 65%, Lu 34%"}, {"frequency_cm-1": 54, "symmetry": "T1g", "relative_intensity": null, "raman_active": false, "kinetic_energy": "Pb 98%"}, {"frequency_cm-1": 61, "symmetry": "Eu", "relative_intensity": null, "raman_active": false, "kinetic_energy": "Pb 51%, Lu 48%"}, {"frequency_cm-1": 62, "symmetry": "T1u", "relative_intensity": 19, "raman_active": false, "kinetic_energy": "O 45%, Lu 22%, Al 21%"}, {"frequency_cm-1": 64, "symmetry": "T1u", "relative_intensity": 0, "raman_active": false, "kinetic_energy": "Pb 39%, Lu 35%, O 22%"}, {"frequency_cm-1": 80, "symmetry": "Eg", "relative_intensity": null, "raman_active": true, "kinetic_energy": "Pb 100%"}, {"frequency_cm-1": 81, "symmetry": "T2g", "relative_intensity": null, "raman_active": true, "kinetic_energy": "O 62%, Pb 32%"}, {"frequency_cm-1": 87, "symmetry": "T2u", "relative_intensity": null, "raman_active": false, "kinetic_energy": "Lu 64%, Pb 34%"}, {"frequency_cm-1": 89, "symmetry": "T1u", "relative_intensity": 0, "raman_active": false, "kinetic_energy": "Pb 65%, Lu 16%"}, {"frequency_cm-1": 107, "symmetry": "Eu", "relative_intensity": null, "raman_active": false, "kinetic_energy": "Lu 50%, Pb 49%"}, {"frequency_cm-1": 109, "symmetry": "T2g", "relative_intensity": null, "raman_active": true, "kinetic_energy": "Pb 98%"}, {"frequency_cm-1": 115, "symmetry": "A2u", "relative_intensity": null, "raman_active": false, "kinetic_energy": "Pb 56%, Lu 41%"}, {"frequency_cm-1": 147, "symmetry": "A1g", "relative_intensity": null, "raman_active": true, "kinetic_energy": "Pb 100%"}, {"frequency_cm-1": 153, "symmetry": "T1u", "relative_intensity": 0, "raman_active": false, "kinetic_energy": "Lu 60%, Pb 23%, O 17%"}, {"frequency_cm-1": 158, "symmetry": "T2u", "relative_intensity": null, "raman_active": false, "kinetic_energy": "O 74%, Al 24%"}, {"frequency_cm-1": 165, "symmetry": "A2u", "relative_intensity": null, "raman_active": false, "kinetic_energy": "Lu 52%, Pb 44%"}, {"frequency_cm-1": 176, "symmetry": "T1g", "relative_intensity": null, "raman_active": false, "kinetic_energy": "O 54%, Al 46%"}, {"frequency_cm-1": 180, "symmetry": "T2g", "relative_intensity": null, "raman_active": true, "kinetic_energy": "O 83%, Al 16%"}, {"frequency_cm-1": 189, "symmetry": "Eg", "relative_intensity": null, "raman_active": true, "kinetic_energy": "O 100%"}, {"frequency_cm-1": 192, "symmetry": "A2g", "relative_intensity": null, "raman_active": false, "kinetic_energy": "Al 77%, O 23%"}, {"frequency_cm-1": 203, "symmetry": "T1u", "relative_intensity": 0, "raman_active": false, "kinetic_energy": "O 83%"}, {"frequency_cm-1": 234, "symmetry": "T2u", "relative_intensity": null, "raman_active": false, "kinetic_energy": "O 85%"}, {"frequency_cm-1": 252, "symmetry": "Eu", "relative_intensity": null, "raman_active": false, "kinetic_energy": "O 99%"}, {"frequency_cm-1": 267, "symmetry": "T1u", "relative_intensity": 4, "raman_active": false, "kinetic_energy": "O 94%"}, {"frequency_cm-1": 267, "symmetry": "T2g", "relative_intensity": null, "raman_active": true, "kinetic_energy": "O 95%"}, {"frequency_cm-1": 268, "symmetry": "T2u", "relative_intensity": null, "raman_active": false, "kinetic_energy": "O 83%, Al 16%"}, {"frequency_cm-1": 270, "symmetry": "T1g", "relative_intensity": null, "raman_active": false, "kinetic_energy": "O 93%"}, {"frequency_cm-1": 297, "symmetry": "Eg", "relative_intensity": null, "raman_active": true, "kinetic_energy": "O 100%"}, {"frequency_cm-1": 313, "symmetry": "A1g", "relative_intensity": null, "raman_active": true, "kinetic_energy": "O 100%"}, {"frequency_cm-1": 315, "symmetry": "Eu", "relative_intensity": null, "raman_active": false, "kinetic_energy": "Al 79%, O 21%"}, {"frequency_cm-1": 318, "symmetry": "Eu", "relative_intensity": null, "raman_active": false, "kinetic_energy": "O 99%"}, {"frequency_cm-1": 329, "symmetry": "T1g", "relative_intensity": null, "raman_active": false, "kinetic_energy": "O 70%, Al 30%"}, {"frequency_cm-1": 330, "symmetry": "T1u", "relative_intensity": 100, "raman_active": false, "kinetic_energy": "O 82%, Al 16%"}, {"frequency_cm-1": 345, "symmetry": "T2g", "relative_intensity": null, "raman_active": true, "kinetic_energy": "O 91%"}, {"frequency_cm-1": 370, "symmetry": "T1g", "relative_intensity": null, "raman_active": false, "kinetic_energy": "Al 58%, O 42%"}, {"frequency_cm-1": 382, "symmetry": "T2u", "relative_intensity": null, "raman_active": false, "kinetic_energy": "O 63%, Al 36%"}, {"frequency_cm-1": 383, "symmetry": "T2g", "relative_intensity": null, "raman_active": true, "kinetic_energy": "O 85%"}, {"frequency_cm-1": 383, "symmetry": "T1u", "relative_intensity": 1, "raman_active": false, "kinetic_energy": "O 68%, Al 31%"}, {"frequency_cm-1": 395, "symmetry": "T1u", "relative_intensity": 1, "raman_active": false, "kinetic_energy": "O 95%"}, {"frequency_cm-1": 396, "symmetry": "Eg", "relative_intensity": null, "raman_active": true, "kinetic_energy": "O 99%"}, {"frequency_cm-1": 397, "symmetry": "Eu", "relative_intensity": null, "raman_active": false, "kinetic_energy": "O 99%"}, {"frequency_cm-1": 420, "symmetry": "A2u", "relative_intensity": null, "raman_active": false, "kinetic_energy": "O 98%"}, {"frequency_cm-1": 423, "symmetry": "A1g", "relative_intensity": null, "raman_active": true, "kinetic_energy": "O 100%"}, {"frequency_cm-1": 466, "symmetry": "A2u", "relative_intensity": null, "raman_active": false, "kinetic_energy": "O 97%"}, {"frequency_cm-1": 473, "symmetry": "T2g", "relative_intensity": null, "raman_active": true, "kinetic_energy": "O 91%"}, {"frequency_cm-1": 486, "symmetry": "Eg", "relative_intensity": null, "raman_active": true, "kinetic_energy": "Al 90%"}, {"frequency_cm-1": 513, "symmetry": "T2u", "relative_intensity": null, "raman_active": false, "kinetic_energy": "Al 64%, O 35%"}, {"frequency_cm-1": 530, "symmetry": "A1g", "relative_intensity": null, "raman_active": true, "kinetic_energy": "O 100%"}, {"frequency_cm-1": 554, "symmetry": "T2g", "relative_intensity": null, "raman_active": true, "kinetic_energy": "O 53%, Al 46%"}, {"frequency_cm-1": 557, "symmetry": "A2u", "relative_intensity": null, "raman_active": false, "kinetic_energy": "Al 99%"}, {"frequency_cm-1": 583, "symmetry": "T1u", "relative_intensity": 12, "raman_active": false, "kinetic_energy": "Al 87%"}, {"frequency_cm-1": 599, "symmetry": "T1g", "relative_intensity": null, "raman_active": false, "kinetic_energy": "Al 90%", "motion": "stretches Al–O"}, {"frequency_cm-1": 678, "symmetry": "T1u", "relative_intensity": 5, "raman_active": false, "kinetic_energy": "Al 83%, O 17%", "motion": "stretches Al–O"}, {"frequency_cm-1": 683, "symmetry": "T2g", "relative_intensity": null, "raman_active": true, "kinetic_energy": "Al 74%, O 26%", "motion": "stretches Al–O"}, {"frequency_cm-1": 869, "symmetry": "A2g", "relative_intensity": null, "raman_active": false, "kinetic_energy": "O 77%, Al 23%", "motion": "stretches Al–O"}, {"frequency_cm-1": 895, "symmetry": "T1g", "relative_intensity": null, "raman_active": false, "kinetic_energy": "O 76%, Al 24%", "motion": "stretches Al–O"}, {"frequency_cm-1": 920, "symmetry": "T1u", "relative_intensity": 75, "raman_active": false, "kinetic_energy": "O 75%, Al 25%", "motion": "stretches Al–O"}, {"frequency_cm-1": 942, "symmetry": "T2u", "relative_intensity": null, "raman_active": false, "kinetic_energy": "O 78%, Al 22%", "motion": "stretches Al–O"}, {"frequency_cm-1": 945, "symmetry": "Eu", "relative_intensity": null, "raman_active": false, "kinetic_energy": "O 81%, Al 19%", "motion": "stretches Al–O"}, {"frequency_cm-1": 957, "symmetry": "A1u", "relative_intensity": null, "raman_active": false, "kinetic_energy": "O 100%", "motion": "stretches Al–O"}, {"frequency_cm-1": 969, "symmetry": "Eg", "relative_intensity": null, "raman_active": true, "kinetic_energy": "O 91%", "motion": "stretches Al–O"}, {"frequency_cm-1": 981, "symmetry": "T1g", "relative_intensity": null, "raman_active": false, "kinetic_energy": "O 74%, Al 26%", "motion": "stretches Al–O"}, {"frequency_cm-1": 1008, "symmetry": "T2g", "relative_intensity": null, "raman_active": true, "kinetic_energy": "O 79%, Al 21%", "motion": "stretches Al–O"}, {"frequency_cm-1": 1014, "symmetry": "T2u", "relative_intensity": null, "raman_active": false, "kinetic_energy": "O 78%, Al 21%", "motion": "stretches Al–O"}]}}, "ground_state": {"method": "r²SCAN", "program": "dft", "energy_above_hull_meV_per_atom": 54, "magnetic_order": "none"}, "notes_on_the_results": {"notes": ["By symmetry, the optical modes are 4A1g + 6Eg + 11T2g, seen in Raman spectra alone; 13T1u, seen in infrared spectra alone; and A1u + 2A2g + 6A2u + 7Eu + 9T1g + 9T2u, seen in neither.", "No line or strength counts as a value, since the structure is unstable.", "The Born charges, as means over directions and each element's atoms, are 2.74 for Pb, 3.94 for Lu, 2.57 for Al and −2.14 for O. A line's dipole needn't follow from the mean Born charges, since their principal values run from 2.28 to 3.66 for Pb, from 1.87 to 3.13 for Al and from −2.91 to −1.72 for O.", "An imaginary frequency means that in r²SCAN the crystal would distort along that vibration. Moving the atoms along the vibration at 97i cm⁻¹ would lower the space group to P-43m.", "The remaining notes are on the crystal's structure and ground state.", "The ground state's band edges weren't searched for again with spin–orbit coupling, so its gap with that may be too wide."]}, "run_times": {"this_property": ["r²SCAN DFPT Γ-point phonons, permittivity and Born charges with their ground state (56 atoms, 3×3×3 k-mesh, further k-points of its own for the field's response): 6.0 min on 16 vCPUs (Intel Xeon)."]}}